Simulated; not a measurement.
{"formula": "TiNb(PO4)3", "space_group": "R3c", "property": "Seebeck coefficient against doping and temperature", "of": {"carriers": "electrons"}, "method": {"name": "Boltzmann equation at a constant relaxation time, on r²SCAN's bands with spin–orbit coupling", "program": "The DFT code and BoltzTraP2 26.3.1", "known_error": "In our only tests with gaps over 1 eV in r²SCAN, on three oxides and TiCoSb, whose gaps reach 2.2 eV, it fell short of all 14 measured coefficients, typically by a third."}, "notes": ["BoltzTraP2 interpolated the bands from 39 k-points that symmetry leaves distinct, and misses further points near the edges by about 3 meV.", "Each mass is that of one parabolic band with as many electrons and the same conductivity or Seebeck coefficient.", "The values without an axis are for grains of all orientations side by side.", "While one sign of carrier conducts, the coefficient depends on how the relaxation time changes with energy, and not on its length. The second set of values has scattering in proportion to the density of states, which in doped crystals missed measurements by more, nearly always falling short, and sometimes had the wrong sign.", "Doping only moves the Fermi level in the static crystal's bands, which is crude at 10²¹ per cm³. Phonon drag and polarons are left out, and whether the crystal can be so doped or so heated isn't calculated.", "The remaining notes are on the crystal's structure and ground state.", "In a wide-gap oxide of Ti, V, Nb, Ta, Mo or W, the gap in r²SCAN is typically 0 to 15% below the measured edge of absorption, by our tests."], "caution": "Some of these results are doubtful; see the notes after them.", "values": {"net_doping_per_cm3": [1e+18, 1e+19, 1e+20, 1e+21], "seebeck_coefficient_microvolt_per_K": {"300 K": [-741, -543, -345, -152], "600 K": [-810, -612, -413, -216], "900 K": [-845, -647, -449, -251]}, "seebeck_coefficient_with_scattering_by_density_of_states_microvolt_per_K": {"300 K": [-692, -494, -297, -113], "600 K": [-784, -586, -388, -194], "900 K": [-834, -636, -437, -242]}, "seebeck_coefficient_by_axis_microvolt_per_K": {"a": {"300 K": [-741, -542, -344, -150], "600 K": [-808, -610, -411, -214], "900 K": [-843, -644, -446, -248]}, "c": {"300 K": [-742, -544, -347, -155], "600 K": [-813, -615, -417, -220], "900 K": [-850, -652, -454, -256]}}, "conductivity_over_relaxation_time_1e18_per_ohm_m_s": {"300 K": [0.0035, 0.035, 0.34, 2.8], "600 K": [0.0018, 0.018, 0.18, 1.6], "900 K": [0.0013, 0.013, 0.12, 1.2]}, "conductivity_over_relaxation_time_by_axis_1e18_per_ohm_m_s": {"a": {"300 K": [0.0034, 0.034, 0.34, 2.7], "600 K": [0.0018, 0.018, 0.18, 1.6], "900 K": [0.0012, 0.012, 0.12, 1.1]}, "c": {"300 K": [0.0036, 0.036, 0.35, 2.8], "600 K": [0.0019, 0.019, 0.19, 1.7], "900 K": [0.0013, 0.013, 0.13, 1.2]}}, "fermi_level_above_the_conduction_band_bottom_eV": {"300 K": [-0.18, -0.12, -0.06, 0.01], "600 K": [-0.41, -0.29, -0.17, -0.04], "900 K": [-0.65, -0.48, -0.3, -0.11]}, "conductivity_mass_in_electron_masses": {"300 K": [8.1, 8.1, 8.3, 10], "600 K": [16, 16, 16, 17], "900 K": [23, 23, 23, 24]}, "seebeck_mass_in_electron_masses": {"300 K": [6.8, 6.8, 6.8, 6.2], "600 K": [5.8, 5.8, 5.8, 5.5], "900 K": [5.1, 5.1, 5.1, 4.9]}, "highest_power_factor_over_relaxation_time_1e10_W_per_m_K2_s": {"300 K": 6.8, "600 K": 7.6, "900 K": 7.3}, "doping_at_that_power_factor_per_cm3": {"300 K": 6e+20, "600 K": 1e+21, "900 K": 1e+21}, "seebeck_coefficient_at_that_power_factor_microvolt_per_K": {"300 K": -193, "600 K": -216, "900 K": -251}, "gap_of_these_bands_eV": 3.34}, "structure": {"cell": {"a": 8.625, "c": 22.028}, "sites": [["Ti", "6a", 0, 0, 0.0001], ["Nb", "6a", 0, 0, 0.2186], ["P", "18b", 0.0078, 0.2852, 0.1079], ["O", "18b", 0.0283, 0.2015, 0.7666], ["O", "18b", 0.0336, 0.1981, 0.0522], ["O", "18b", 0.1647, 0.4705, 0.8313], ["O", "18b", 0.1697, 0.4694, 0.1175]], "relaxed_in": "r²SCAN", "starting_structure": "a calculated one from the Materials Project"}, "ground_state": {"method": "r²SCAN", "program": "dft", "energy_above_hull_meV_per_atom": 0, "magnetic_order": "none"}, "notes_on_the_results": {"notes": ["The electrons are so heavy that they may hop rather than move in bands, which the calculation assumes.", "The bands have a gap of 3.34 eV, against a gap of 3.35 eV without spin–orbit coupling.", "Within 0.3 eV of their bottom, the conduction bands have minima at a point near k = (0.23, 0, 0.28) (one valley, in one spin–orbit branch), at a point near k = (0.23, 0, 0.33) (6 valleys, in one spin–orbit branch), at Γ (one valley, in one spin–orbit branch, 0.05 eV higher), at a point near k = (0, 0.17, 0.33) (2 valleys, in one spin–orbit branch, 0.09 eV higher) and further off at other points. Here k is in the reciprocal axes of the conventional cell. Valleys with a barrier of under 15 meV between them count as one. Where the coupling parts the spins, a valley that is named for a point may lie beside it.", "The highest power factor is sought among the dopings of 10¹⁷ to 10²¹ per cm³ that give the coefficient the carriers' own sign, and leave the Fermi level within 0.5 eV of the gap. At 600 and 900 K it is still rising at one of those limits."]}, "run_times": {"this_property": ["r²SCAN+SOC single point with band energies, 2 runs (34 atoms, 25 k-points): 36 s (bands at 16 k-points) and 48 s (bands at 59 k-points) on 16 vCPUs.", "BoltzTraP2, band interpolation and Boltzmann transport (34 atoms, 54 bands, 39 irreducible k-points): 8 s on 4 vCPUs (Intel Xeon).", "BoltzTraP2, band interpolation and search for valleys (34 atoms, 54 bands, 39 irreducible k-points): 3 s on 4 vCPUs (Intel Xeon).", "Together these used 23 vCPU-minutes."]}}